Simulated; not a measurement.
{"material": "amorphous SiO₂/largely crystalline HfO₂ with an oxide layer of 75% Ti and 25% Lu", "family": "dipole layers between amorphous silica and largely crystalline hafnia", "design": {"dopant": "Ti", "codopant": "Lu", "share": 25}, "added_cations_1e14_per_cm2": {"Lu": 1.81, "Ti": 5.44}, "method": "Learned potentials made this structure. NEP89 quenched the two films, and PET-MAD relaxed them, and then, with every mass set to 25 u, melted the middle of the stack at 5000 K, held it at 3200 K for 4.5 ps, cooled it to 1400 K in 9 ps and then to 100 K, and relaxed it. r²SCAN at 500 eV (PAW, Γ point, dipole correction) then relaxed it for up to 12 steps, towards 0.12 eV/Å. Atoms tagged 0 stayed where the potentials put them, and those tagged 2 moved as one body. The undoped stacks' and crystalline oxides' values were calculated beforehand in the DFT code, with the same PAW files. A threshold shift is the vacuum step of a blank, which is the same stack with a layer of HfO₂, less this stack's.", "check_against_measurements": "This method missed its check: for six elements, differences between mean shifts were 0.32 V off, where 0.25 was allowed and predicting no change gives 0.44. That supports a large change's direction, and not its size. The other quantities are unchecked. No measured shift was compared for Lu. Measured with Ti alone, in other stacks: about +0.25 V for 1 nm of its oxide (Maeng et al., Applied Physics Letters 96, 082905, 2010).", "limits": "There is no silicon channel, gate metal or fixed charge, and the layer was put at the interface by hand. The potentials have no explicit long-range electrostatics. PET-MAD's energies favour large dipoles more than r²SCAN's do, so it probably exaggerates differences between layers. The slab's free faces can set its gap. The melt's height is fixed by an assumed volume for each oxide, which the added thickness mostly repeats.", "note": "This is one small glass. Its step scatters from glass to glass by 0.6 to 1.2 V, depending on the layer, so only the mean of many is a prediction. A state's shares are as the DFT code divides it among the atoms, and another division would give other shares.", "zero_of_the_shifts": "The blank only adds HfO₂ to HfO₂, which should shift nothing, yet its vacuum step lies 0.26 ± 0.05 V from that of the stack with no layer, for an unknown cause. So the zero of these shifts is unsure by about that much, and those from the blank were mostly more negative than the measured ones. This layer's mean shift is negative from the blank and positive from the stack with no layer, so the calculation doesn't show which way it moves a threshold.", "threshold_shift_of_all_cells_V": {"mean": -0.099, "standard_error": 0.064, "cells": 126, "mean_from_the_stack_with_no_layer": 0.167}, "r2SCAN": {"vacuum_step_hafnia_less_silica_eV": -1.584, "slab_gap_eV": 2.935, "highest_filled_state_shares": {"Si": 0.0, "O": 0.95, "Hf": 0.05, "Lu": 0.0, "Ti": 0.0}, "lowest_empty_state_shares": {"Si": 0.0, "O": 0.21, "Hf": 0.04, "Lu": 0.0, "Ti": 0.76}, "threshold_shift_V": -0.333, "largest_force_left_eV_per_angstrom": 0.099, "dopants": {"Lu": {"effective_coordination_number": 5.23, "oxygen_bond_angstrom": 2.203, "share_of_its_oxygens_on_Si": 0.27, "share_of_its_oxygens_on_Hf": 0.64}, "Ti": {"effective_coordination_number": 4.37, "oxygen_bond_angstrom": 1.887, "share_of_its_oxygens_on_Si": 0.25, "share_of_its_oxygens_on_Hf": 0.62}}, "Si_O_Si_bridges": 45, "oxygens_on_one_Si": 7, "O_O_bonds": 0}, "structure_from_the_learned_potentials": {"cell_angstrom": [10.5, 10.5, 29.0], "elements": "Si Si O O Si O Si O O O O O Si O O O Si O O O O Si O O Si O O O O O Si O O O O O O Si O O Si O O O Si O O O O O O Si O Si O O O Si O Si Si O Si Si Si Si Si O Si O Si O O O O Hf O Hf O O Hf O O Hf Hf Hf O Hf Hf O Hf O O O O O O O O Hf Hf O O O Hf Hf O Hf O O O O O Hf O O Hf Hf O O O Hf O O O O O Hf O O O Hf Hf O O O O Hf Hf Hf O O O O Lu O Ti O O O O Ti Ti O Lu O O O O O Ti O O O Ti O Ti", "tags": "11101100101010010100111100111001100011101110011100100000011110100000011022212222111112112111122221212221221222112112221111211121112221221121212111111111111111111111111", "positions_angstrom": [[10.429, 7.489, 12.976], [10.108, 4.577, 11.579], [9.281, 7.636, 10.172], [8.092, 8.083, 7.866], [0.24, 2.956, 9.204], [8.926, 8.104, 12.731], [3.524, 4.917, 7.892], [3.116, 3.634, 6.948], [3.198, 8.621, 10.732], [4.098, 6.416, 5.4], [4.307, 2.973, 11.418], [0.769, 2.7, 5.971], [2.495, 8.333, 12.172], [2.774, 8.664, 6.37], [2.64, 6.227, 7.533], [7.682, 1.503, 9.769], [5.498, 5.743, 6.032], [0.348, 4.345, 10.104], [1.29, 6.825, 5.444], [4.812, 10.078, 5.964], [8.162, 0.855, 12.488], [4.563, 4.416, 10.745], [10.442, 5.975, 12.374], [3.395, 0.686, 10.785], [6.309, 0.128, 6.158], [5.06, 5.32, 7.539], [4.19, 5.664, 14.751], [4.36, 5.337, 12.045], [3.532, 4.667, 9.502], [6.863, 2.955, 7.602], [2.055, 2.389, 6.927], [5.095, 1.979, 9.191], [9.075, 9.045, 17.754], [10.346, 6.828, 7.785], [1.585, 2.335, 8.485], [8.13, 5.674, 8.88], [1.26, 10.166, 9.893], [7.775, 0.342, 10.933], [5.942, 0.824, 11.354], [6.619, 6.899, 5.976], [0.14, 0.385, 10.833], [10.426, 1.906, 10.353], [7.139, 6.714, 11.18], [3.594, 10.123, 8.399], [2.75, 7.057, 6.139], [8.523, 4.491, 11.234], [6.083, 4.543, 10.206], [7.148, 9.29, 11.141], [6.418, 1.572, 5.399], [9.166, 7.465, 5.544], [9.242, 10.196, 10.494], [3.431, 10.082, 6.793], [10.021, 4.987, 6.034], [7.791, 7.989, 6.259], [2.642, 0.963, 6.429], [6.151, 4.342, 5.425], [6.517, 0.387, 7.743], [3.396, 5.511, 13.323], [0.893, 8.335, 11.974], [2.863, 9.983, 9.863], [4.695, 1.6, 10.707], [9.66, 3.036, 7.954], [7.465, 5.344, 10.355], [9.029, 7.041, 8.706], [10.364, 6.546, 6.174], [6.956, 3.012, 5.968], [6.589, 1.735, 8.629], [8.534, 3.008, 5.572], [9.867, 3.431, 6.379], [0.303, 0.482, 12.473], [8.129, 7.999, 11.297], [7.341, 9.453, 5.706], [5.937, 7.403, 23.595], [8.329, 9.152, 21.588], [3.129, 0.402, 23.542], [5.802, 4.018, 18.32], [5.608, 2.153, 21.784], [9.746, 0.399, 22.073], [5.936, 0.403, 23.595], [3.08, 9.154, 21.585], [8.825, 5.46, 19.224], [1.848, 3.955, 18.895], [4.344, 3.96, 19.895], [2.978, 2.356, 19.506], [0.905, 0.875, 16.906], [7.08, 9.152, 23.172], [1.861, 7.428, 19.44], [8.843, 2.233, 19.356], [4.495, 7.403, 22.068], [5.2, 1.778, 14.164], [5.546, 0.241, 18.566], [7.394, 3.754, 19.427], [9.64, 1.378, 17.581], [5.608, 5.652, 21.783], [3.079, 2.154, 21.586], [0.687, 0.399, 23.598], [3.079, 5.656, 21.586], [1.248, 9.278, 17.4], [8.377, 3.903, 23.547], [5.666, 7.447, 18.54], [1.832, 5.65, 23.173], [5.936, 3.904, 23.597], [0.357, 9.151, 21.785], [2.208, 5.844, 17.1], [7.082, 5.652, 23.173], [1.832, 2.15, 23.173], [8.468, 7.655, 15.649], [7.081, 2.151, 23.173], [0.687, 3.9, 23.601], [3.128, 3.902, 23.541], [4.418, 7.1, 19.996], [10.144, 6.227, 17.744], [8.329, 2.154, 21.589], [6.916, 8.83, 15.671], [6.045, 8.802, 14.036], [3.129, 7.403, 23.544], [9.744, 7.4, 22.073], [4.496, 3.903, 22.069], [4.18, 9.11, 18.282], [9.841, 3.889, 20.057], [4.512, 5.66, 17.901], [2.893, 5.741, 19.304], [0.357, 5.65, 21.786], [0.329, 10.317, 15.187], [2.833, 0.543, 15.777], [7.938, 0.167, 15.0], [0.356, 2.151, 21.788], [4.544, 1.716, 15.908], [1.305, 2.875, 16.23], [4.18, 0.548, 19.993], [0.688, 7.4, 23.598], [1.833, 9.149, 23.172], [9.745, 3.9, 22.074], [9.263, 7.437, 19.934], [8.378, 7.403, 23.548], [8.378, 0.401, 23.546], [5.708, 0.207, 16.512], [2.446, 9.268, 19.163], [4.496, 0.404, 22.07], [10.195, 7.842, 16.538], [5.607, 9.153, 21.782], [1.803, 0.862, 18.79], [8.329, 5.654, 21.588], [5.51, 7.599, 16.555], [8.009, 1.942, 16.297], [0.47, 7.79, 14.514], [0.742, 3.644, 14.367], [10.495, 3.483, 12.698], [9.395, 3.859, 17.669], [0.136, 4.974, 15.366], [7.015, 5.972, 18.47], [9.561, 0.671, 13.834], [2.115, 9.464, 14.942], [2.811, 9.51, 13.285], [6.262, 0.222, 13.334], [9.641, 2.212, 14.753], [2.996, 8.093, 15.668], [6.76, 9.122, 19.071], [4.391, 2.175, 18.026], [7.177, 1.393, 18.486], [8.662, 9.139, 19.485], [2.768, 6.948, 12.936], [6.17, 3.172, 16.523], [2.33, 4.335, 13.682], [3.749, 6.556, 16.229], [9.446, 0.304, 19.969], [0.576, 4.523, 17.129]]}, "structure_after_r2SCAN": {"cell_angstrom": [10.5, 10.5, 29.0], "elements": "Si Si O O Si O Si O O O O O Si O O O Si O O O O Si O O Si O O O O O Si O O O O O O Si O O Si O O O Si O O O O O O Si O Si O O O Si O Si Si O Si Si Si Si Si O Si O Si O O O O Hf O Hf O O Hf O O Hf Hf Hf O Hf Hf O Hf O O O O O O O O Hf Hf O O O Hf Hf O Hf O O O O O Hf O O Hf Hf O O O Hf O O O O O Hf O O O Hf Hf O O O O Hf Hf Hf O O O O Lu O Ti O O O O Ti Ti O Lu O O O O O Ti O O O Ti O Ti", "tags": "11101100101010010100111100111001100011101110011100100000011110100000011022212222111112112111122221212221221222112112221111211121112221221121212111111111111111111111111", "positions_angstrom": [[10.442, 7.36, 12.93], [10.056, 4.469, 11.548], [9.282, 7.603, 10.182], [8.092, 8.083, 7.866], [0.236, 2.92, 9.193], [8.961, 8.054, 12.732], [3.524, 4.917, 7.892], [3.116, 3.634, 6.948], [3.178, 8.505, 10.64], [4.098, 6.416, 5.4], [4.316, 2.88, 11.391], [0.769, 2.7, 5.971], [2.486, 8.153, 12.071], [2.774, 8.664, 6.37], [2.64, 6.227, 7.533], [7.679, 1.524, 9.77], [5.498, 5.743, 6.032], [0.349, 4.292, 10.107], [1.29, 6.825, 5.444], [4.812, 10.078, 5.964], [8.13, 0.73, 12.436], [4.582, 4.313, 10.691], [10.363, 5.851, 12.357], [3.39, 0.579, 10.796], [6.309, 0.128, 6.158], [5.06, 5.32, 7.539], [4.133, 5.392, 14.645], [4.423, 5.224, 12.001], [3.52, 4.619, 9.492], [6.863, 2.955, 7.602], [2.055, 2.389, 6.927], [5.079, 1.943, 9.175], [9.176, 8.622, 17.682], [10.346, 6.828, 7.785], [1.585, 2.335, 8.485], [8.13, 5.674, 8.88], [1.244, 10.092, 9.828], [7.742, 0.295, 10.866], [5.947, 0.689, 11.256], [6.619, 6.899, 5.976], [0.097, 0.306, 10.736], [10.418, 1.844, 10.315], [7.164, 6.616, 11.207], [3.594, 10.123, 8.399], [2.75, 7.057, 6.139], [8.486, 4.367, 11.177], [6.087, 4.466, 10.134], [7.157, 9.202, 11.161], [6.418, 1.572, 5.399], [9.166, 7.465, 5.544], [9.19, 10.153, 10.359], [3.431, 10.082, 6.793], [10.021, 4.987, 6.034], [7.791, 7.989, 6.259], [2.642, 0.963, 6.429], [6.151, 4.342, 5.425], [6.517, 0.387, 7.743], [3.365, 5.318, 13.203], [0.885, 8.181, 11.896], [2.847, 9.908, 9.837], [4.684, 1.502, 10.679], [9.66, 3.036, 7.954], [7.457, 5.274, 10.324], [9.029, 7.041, 8.706], [10.364, 6.546, 6.174], [6.956, 3.012, 5.968], [6.589, 1.735, 8.629], [8.534, 3.008, 5.572], [9.867, 3.431, 6.379], [0.27, 0.329, 12.37], [8.135, 7.908, 11.314], [7.341, 9.453, 5.706], [5.828, 6.995, 23.444], [8.221, 8.744, 21.437], [3.021, -0.006, 23.392], [5.703, 3.647, 18.18], [5.5, 1.745, 21.633], [9.638, -0.009, 21.922], [5.828, -0.005, 23.445], [2.971, 8.746, 21.435], [8.713, 5.044, 19.103], [1.787, 3.604, 18.692], [4.257, 3.571, 19.748], [2.908, 1.98, 19.346], [0.845, 0.578, 16.746], [6.972, 8.744, 23.022], [1.786, 7.114, 19.305], [8.723, 1.798, 19.237], [4.386, 6.995, 21.918], [5.121, 1.33, 13.979], [5.467, -0.149, 18.382], [7.292, 3.345, 19.286], [9.579, 1.03, 17.466], [5.5, 5.244, 21.632], [2.97, 1.746, 21.435], [0.579, -0.009, 23.448], [2.97, 5.248, 21.436], [1.251, 8.929, 17.165], [8.269, 3.495, 23.396], [5.626, 7.059, 18.412], [1.724, 5.242, 23.023], [5.828, 3.496, 23.446], [0.249, 8.743, 21.635], [2.134, 5.654, 16.981], [6.973, 5.244, 23.023], [1.724, 1.742, 23.022], [8.556, 7.3, 15.583], [6.973, 1.743, 23.023], [0.578, 3.492, 23.45], [3.019, 3.494, 23.391], [4.343, 6.696, 19.848], [10.121, 5.81, 17.739], [8.22, 1.746, 21.438], [6.983, 8.463, 15.564], [6.166, 8.374, 13.914], [3.02, 6.995, 23.394], [9.636, 6.992, 21.923], [4.387, 3.495, 21.918], [4.126, 8.688, 18.132], [9.742, 3.462, 19.887], [4.437, 5.295, 17.746], [2.801, 5.417, 19.128], [0.248, 5.242, 21.636], [0.32, 10.118, 15.016], [2.784, 0.263, 15.698], [7.914, -0.137, 14.91], [0.248, 1.743, 21.638], [4.536, 1.356, 15.743], [1.229, 2.58, 16.083], [4.074, 0.134, 19.822], [0.58, 6.992, 23.447], [1.725, 8.741, 23.022], [9.636, 3.492, 21.924], [9.131, 7.013, 19.815], [8.27, 6.995, 23.397], [8.27, -0.007, 23.395], [5.624, -0.201, 16.354], [2.403, 8.936, 18.997], [4.388, -0.004, 21.92], [10.284, 7.398, 16.48], [5.499, 8.745, 21.632], [1.717, 0.501, 18.64], [8.22, 5.246, 21.438], [5.546, 7.237, 16.438], [8.009, 1.723, 16.151], [0.542, 7.596, 14.451], [0.735, 3.428, 14.251], [10.399, 3.338, 12.643], [9.256, 3.516, 17.427], [0.148, 4.751, 15.279], [6.93, 5.554, 18.327], [9.532, 0.436, 13.732], [2.096, 9.186, 14.849], [2.84, 9.289, 13.204], [6.279, -0.186, 13.186], [9.585, 1.984, 14.638], [3.082, 7.855, 15.52], [6.722, 8.739, 18.866], [4.324, 1.786, 17.884], [7.086, 1.003, 18.325], [8.596, 8.73, 19.344], [2.712, 6.736, 12.798], [6.083, 2.809, 16.376], [2.288, 4.132, 13.5], [3.719, 6.296, 16.114], [9.353, -0.098, 19.841], [0.476, 4.158, 17.043]]}, "run_times": ["melt and quench of 2 cells with the learned potential PET-MAD, 64 runs (167 atoms): 2,076 to 5,847 s each on 4 vCPUs (AMD EPYC, Intel Xeon).", "r²SCAN relaxation, 128 runs (167 atoms): 122 to 1,165 s each on 16 vCPUs (AMD EPYC, Intel Xeon).", "HSE06 single point, 4 runs (167 atoms): 754 to 1,381 s each on 16 vCPUs (Intel Xeon)."]}